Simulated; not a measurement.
{"formula": "ZrNi", "space_group": "Cmcm", "property": "sound speeds, the Debye temperature, and rough estimates of the thermal conductivity", "method": {"name": "Christoffel's equation for sound, starting from the crystal as relaxed in LAK", "program": "VASP 6.6.1", "run_in": "LAK", "by_quantity": ["Debye temperature, longitudinal speed of sound, transverse speed of sound: LAK, from the elastic constants"], "in_general": "The elastic constants, from strained cells in the ground state's own method, give the speeds and the Debye temperature. Cahill's model gives the conductivity of a glass, and Slack's formula a rough one for the crystal, with no scattering calculated and the anharmonicity guessed from Poisson's ratio. In our test on 51 measured crystals, with r²SCAN's elastic constants, Slack's was typically off by a factor of 2.6, either way. The ground state's own program gives the stresses. Our own scripts fit the elastic constants to them, and apply the published formulas."}, "values": {"longitudinal_sound_speed_of_a_polycrystal_in_km/s": 4.98, "shear_sound_speed_of_a_polycrystal_in_km/s": 2.14, "Debye_mean_of_the_sound_speeds_in_km/s": 2.33, "highest_sound_speed_in_any_direction_in_km/s": 5.82, "lowest_sound_speed_in_any_direction_in_km/s": 0.74, "acoustic_impedance_of_a_polycrystal_in_MRayl": 35.7, "Debye_temperature_from_the_elastic_constants_in_K": 268, "least_lattice_thermal_conductivity_at_300_K_by_Cahill's_model_in_W/(m_K)": 0.7, "lattice_thermal_conductivity_at_300_K_by_Slack's_formula_in_W/(m_K)": null}, "structure": {"cell": {"a": 3.298, "b": 10.214, "c": 4.121}, "sites": [["Zr", "4c", 0, 0.1385, 0.25], ["Ni", "4c", 0, 0.4177, 0.25]], "relaxed_in": "LAK", "starting_structure": "a measured one from the Crystallography Open Database"}, "notes_on_the_results": {"notes": ["Sound, from the elastic constants by VASP's LAK: in a polycrystal 4.98 km/s lengthwise and 2.14 in shear, from a bulk modulus of 134 GPa, a shear modulus of 32.7 GPa and a density of 7.17 g/cm³. Its acoustic impedance is 35.7 MRayl.", "The three waves' speeds in km/s are 5.06, 3.08 and 0.74 along a; 5.39, 3.50 and 0.74 along b; 5.20, 3.50 and 3.08 along c. Over all directions they range from 0.74 to 5.82.", "Debye temperature: 268 K, from a mean speed of 2.33 km/s, which is over the single crystal's directions and weights the slowest waves most.", "Cahill's model gives 0.70 W/(m K) at 300 K for the conductivity that its lattice would have as a glass, which is roughly the least that it could have.", "In LAK it is a metal, whose electrons carry and scatter heat, so Slack's estimate is left out."]}, "run_times": {"this_calculation": ["The learned potential PET-OMat, finite-difference Hessian to precondition DFT's relaxation, 6 runs (4 atoms): 9 to 10 s each on 4 vCPUs (Intel Xeon), summing to 58 s.", "VASP, LAK relaxation in a fixed cell for the elastic constants, 6 runs (4 atoms, 8,712 k-points): from 45 min (3 steps) to 2.1 h (6 steps) on 32 vCPUs (AMD EPYC), summing to 9.7 h.", "Together these used 310 vCPU-hours."]}}